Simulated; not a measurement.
{"formula": "PbInS2Br", "space_group": "P2_1/m", "property": "relaxed structure and formation energy", "method": {"name": "r²SCAN+rVV10", "program": "dft", "known_error": "On layered crystals in our tests, it missed measured formation enthalpies by 0.08 eV per atom and volumes by 1.9% on average. Its competing phases and elements may have used any of our builds. Put on one zero, their energies agreed within 0.13 meV per atom in nine of ten, but about one magnetic run in fifty ended in another state."}, "notes": ["The values with spin–orbit coupling rest on a further run, with no atom moved. All the others leave it out. In our tests on four compounds of Pb, formation energies lay 0.12 eV per atom below measured enthalpies on average without the coupling, and 0.03 below with it.", "The hull is built from a list of measured and predicted phases of these elements, in the same method. Most of those were relaxed by a learned potential and then loosely by DFT, which in a few left the potential's cell as it was.", "Without spin–orbit coupling, which lowers free atoms of Tl, Pb, Bi and Po, the cohesive energy is too high.", "A label such as S1 counts that element's sites, in the structure's order.", "Our list of phases has no other structure of this formula, so none was compared."], "caution": "Some of these results are doubtful; see the notes after them.", "values": {"formation_energy_eV_per_atom": -0.768, "energy_above_hull_meV_per_atom": 87, "cohesive_energy_eV_per_atom": 3.44, "band_gap_eV": 1.76, "gap_is_direct": false, "least_direct_gap_eV": 2.09, "density_g_per_cm3": 5.49, "volume_Å3_per_atom": 28.19, "magnetic_order": "none", "formation_energy_with_spin_orbit_eV_per_atom": -0.722, "band_gap_with_spin_orbit_eV": 1.71, "least_direct_gap_with_spin_orbit_eV": 2.02, "dimensions_of_bonding": 2, "is_polar": false, "nearest_neighbours_Å": {"In–S": 2.45, "In–Br": 2.56, "Pb–S": 2.77}, "neighbours": {"Pb": "4 S (1 at 2.77, 1 at 2.78 and 2 at 2.92 Å) and 1 Br at 3.39 Å [2 more Br at 3.82 Å]", "In": "4 S (1 at 2.45, 1 at 2.46 and 2 at 2.78 Å) and 1 Br at 2.56 Å", "S1": "1 In at 2.46 Å and 3 Pb (1 at 2.77 and 2 at 2.92 Å)", "S2": "3 In (1 at 2.45 and 2 at 2.78 Å) and 1 Pb at 2.78 Å", "Br": "1 In at 2.56 Å and 1 Pb at 3.39 Å (In–Br–Pb 80°)"}, "shortest_distances_of_other_pairs_Å": {"In–In": 3.82, "Pb–In": 3.87}, "lowest_mixture_of_other_formulas": [{"formula": "PbIn2S4", "space_group": "Pnma", "share_of_atoms": 0.7, "formation_energy_eV_per_atom": -0.769, "structure_is_from": "the Materials Project"}, {"formula": "PbBr2", "space_group": "Pnma", "share_of_atoms": 0.3, "formation_energy_eV_per_atom": -1.055, "structure_is_from": "the Materials Project"}], "energy_above_that_mixture_meV_per_atom": 87}, "structure": {"cell": {"a": 6.385, "b": 5.531, "c": 8.034, "beta": 83.46}, "sites": [["Pb", "2e", 0.2491, 0.25, 0.0908], ["In", "2e", 0.0856, 0.25, 0.642], ["S", "2e", 0.8917, 0.25, 0.9245], ["S", "2e", 0.9475, 0.25, 0.3699], ["Br", "2e", 0.4764, 0.25, 0.6882]], "relaxed_in": "r²SCAN+rVV10", "before_relaxation": {"source": "a calculated one from the Alexandria database", "space_group": "P2_1/m", "cell": {"a": 7.24, "b": 5.636, "c": 8.113, "beta": 93.38}, "sites": [["Pb", "2e", 0.2124, 0.25, 0.1219], ["In", "2e", 0.0873, 0.25, 0.6486], ["S", "2e", 0.9073, 0.25, 0.898], ["S", "2e", 0.9479, 0.25, 0.3639], ["Br", "2e", 0.4348, 0.25, 0.7417]]}}, "notes_on_the_results": {"notes": ["DFT reaches this structure both by itself and after a learned potential has taken the relaxation's first steps. No distortion of lower symmetry was looked for, except any that an order of spins or orbitals brings, so the crystal may be unstable against one.", "The crystal's relaxation moved far from the starting structure.", "Through its 4 S and 1 Br, Pb shares edges with 2 Pb and 3 In, and corners with 2 Pb (Pb–S–Pb 143°) and 1 In. Through its 4 S and 1 Br, In shares edges with 3 Pb and 2 In, and corners with 1 Pb and 2 In (In–S–In 170°).", "The strongest bonds, judged by their lengths, form layers, and the shortest contact between those is S–Br at 3.43 Å.", "The formation energy is relative to fcc Pb, fcc In, orthorhombic S₈ and solid Br₂.", "No moments survive from a start with parallel spins.", "The band gap is indirect, from a point near k = (0.04, 0.37, 0.5) to a point near k = (0.25, 0, −0.06). The least direct gap lies at a point near k = (0.25, 0, −0.06). Here k is in the reciprocal axes of the conventional cell.", "Spin–orbit coupling narrows the gap in r²SCAN+rVV10 little, if at all. In our tests on such compounds of Pb, Bi or Po, that gap was typically 20 to 30% narrower than HSE06's, which may itself be too wide."]}, "run_times": {"relaxation_and_ground_state": ["The learned potential PET-MAD, first guess at the structure, which DFT may not use (10 atoms): 14 s on 4 vCPUs (Intel Xeon).", "r²SCAN+rVV10 single point, 3 runs (10 atoms): from 11 s (24 k-points) to 16 s (36 k-points, spin-polarised) on 4 vCPUs (Intel Xeon), summing to 39 s.", "r²SCAN+rVV10 relaxation, 3 runs (10 atoms): from 6 s (36 k-points, 2 steps) to 13 s (150 k-points, 2 steps) on 16 vCPUs (Intel Xeon), summing to 32 s.", "r²SCAN+rVV10 relaxation, 2 runs (10 atoms, 24 k-points): 15 s (7 steps) and 22 s (5 steps) on 4 vCPUs (Intel Xeon).", "r²SCAN+rVV10 single point with band energies, 2 runs (10 atoms, 36 k-points): 8 s (bands at 45 k-points) and 9 s (bands at 94 k-points) on 16 vCPUs (Intel Xeon).", "r²SCAN+rVV10 single point with band energies (10 atoms, 36 k-points, bands at 35 k-points): 17 s on 4 vCPUs (Intel Xeon).", "r²SCAN+rVV10+SOC single point with band energies (10 atoms, 24 k-points, bands at 14 k-points): 8 s on 16 vCPUs (Intel Xeon).", "Together these used 22 vCPU-minutes."]}}